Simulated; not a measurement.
{"formula": "MnCoP2", "space_group": "Pmc2_1", "property": "relaxed structure and formation energy", "method": {"name": "r²SCAN", "program": "dft", "known_error": "On magnetic metals in our tests, it missed measured formation enthalpies by 0.08 eV per atom and volumes by 2% on average. Its competing phases and elements may have used any of our builds. Put on one zero, their energies agreed within 0.13 meV per atom in nine of ten, but about one magnetic run in fifty ended in another state."}, "notes": ["A learned potential took the relaxation's first steps, and DFT finished it. No distortion of lower symmetry was looked for, except any that an order of spins or orbitals brings, so the crystal may be unstable against one.", "The hull is built from a list of measured and predicted phases of these elements, in the same method. Most of those were relaxed by a learned potential and then loosely by DFT, which in a few left the potential's cell as it was.", "In our tests the cohesive energies of 22 transition metals missed by 0.4 eV per atom on average, and a compound carries its elements' errors in proportion.", "The states at the Fermi level are averaged over about 0.1 eV.", "A label such as P1 counts that element's sites, in the structure's order.", "The relaxed crystal is itself among the listed phases, one from the Materials Project.", "r²SCAN puts the magnetic metals Cr, Fe and Co too low in energy beside many of their compounds, so one that has been made can seem unstable, most of all where that element is among its competing phases. In our tests, the formation energies of CoSb, Co₂P, Zr₂Co, HfCo₂, FeGe, FeSi and Cr₃Si lay about 0.1 to 0.2 eV per atom above measured ones, but those of Pt's alloys with Cr or Fe (CrPt₃, FePt, FePt₃ and Fe₃Pt) lay about as far below.", "r²SCAN can give a metal moments that are too large, or that the real one lacks, and can choose the wrong order."], "structure": {"cell": {"a": 3.254, "b": 5.669, "c": 5.066}, "sites": [["Mn", "2a", 0, 0.0454, 0], ["Co", "2b", 0.5, 0.4482, 0.0018], ["P", "2a", 0, 0.3335, 0.3098], ["P", "2b", 0.5, 0.1804, 0.6899]], "relaxed_in": "r²SCAN", "before_relaxation": {"source": "a calculated one from the Materials Project", "space_group": "Pmc2_1", "cell": {"a": 3.251, "b": 5.687, "c": 5.066}, "sites": [["Mn", "2a", 0, 0.0435, 0], ["Co", "2b", 0.5, 0.4486, 0.0006], ["P", "2a", 0, 0.3329, 0.3085], ["P", "2b", 0.5, 0.1805, 0.6893]]}}, "values": {"formation_energy_eV_per_atom": -0.529, "energy_above_hull_meV_per_atom": 55, "cohesive_energy_eV_per_atom": 4.21, "band_gap_eV": 0.0, "states_at_fermi_level_per_eV_per_atom": 0.41, "unenhanced_sommerfeld_coefficient_mJ_per_K2_per_mol_of_atoms": 0.96, "density_g_per_cm3": 6.25, "volume_Å3_per_atom": 11.68, "magnetic_order": "antiferromagnetic", "kind_of_order_is_decided_in_this_method": true, "net_moment_μB_per_formula_unit": 0.0, "dimensions_of_bonding": 3, "is_polar": true, "nearest_neighbours_Å": {"Co–P": 2.19, "Mn–P": 2.26}, "neighbours": {"Mn": "6 P at 2.26 to 2.39 Å, 2 Mn at 2.58 Å and 2 Co at 2.80 Å [MnP₆ octahedron, angles 70 to 103°]", "Co": "6 P at 2.19 to 2.35 Å, 2 Co at 2.60 Å and 2 Mn at 2.80 Å [CoP₆ octahedron, angles 71 to 107°]", "P1": "4 Co (2 at 2.26 and 2 at 2.35 Å), 2 Mn at 2.26 and 2.35 Å and 2 P at 2.67 Å", "P2": "2 Co at 2.19 and 2.31 Å, 4 Mn (2 at 2.28 and 2 at 2.39 Å) and 2 P at 2.67 Å"}, "lowest_mixture_of_other_formulas": [{"formula": "MnCoP", "space_group": "Pnma", "share_of_atoms": 0.5, "formation_energy_eV_per_atom": -0.642, "structure_is_from": "the Materials Project"}, {"formula": "CoP3", "space_group": "Im-3", "share_of_atoms": 0.333, "formation_energy_eV_per_atom": -0.511, "structure_is_from": "the Materials Project"}, {"formula": "MnP", "space_group": "Pnma", "share_of_atoms": 0.167, "formation_energy_eV_per_atom": -0.558, "structure_is_from": "the Materials Project"}], "energy_above_that_mixture_meV_per_atom": 55}, "notes_on_the_results": {"notes": ["Through its 6 P, Mn shares faces with 2 Mn, edges with 2 Mn and 4 Co, and corners with 4 Mn (Mn–P–Mn 126°) and 8 Co. Through its 6 P, Co shares faces with 2 Co, edges with 4 Mn and 2 Co, and corners with 8 Mn and 4 Co (Co–P–Co 129°).", "The formation energy is relative to antiferromagnetic δ-Mn (lower in r²SCAN than its usual form), ferromagnetic fcc Co (lower in r²SCAN than its usual form) and black P (measured enthalpies usually start from red P or else from white P, which lies higher).", "Another structure of this formula, one from OQMD in space group Pmn2_1, lies 14 meV per atom above the crystal."]}, "run_times": {"relaxation_and_ground_state": ["r²SCAN single point, 8 runs (8 atoms, spin-polarised): from 55 s (108 k-points) to 5.6 min (480 k-points, light settings) on 4 vCPUs, summing to 20 min.", "r²SCAN relaxation (8 atoms, 420 k-points, spin-polarised, 7 steps): 56 s on 4 vCPUs (Intel Xeon 6975P-C).", "r²SCAN relaxation, 3 runs (spin-polarised): from 20 s (8 atoms, 400 k-points, 7 steps) to 42 s (16 atoms, 216 k-points, 6 steps) on 16 vCPUs, summing to 92 s.", "r²SCAN relaxation (16 atoms, 192 k-points, spin-polarised, 9 steps): 7 s on one H100 GPU.", "r²SCAN single point, 25 runs: from 9 s (8 atoms, 450 k-points, light settings) to 1.9 min (16 atoms, 462 k-points, spin-polarised) on 4 vCPUs, summing to 20 min.", "r²SCAN single point, 2 runs (spin-polarised, light settings): 9 s (8 atoms, 450 k-points) and 15 s (16 atoms, 240 k-points) on 16 vCPUs (AMD EPYC).", "r²SCAN single point (16 atoms, 256 k-points, spin-polarised, light settings): 4 s on one H100 GPU.", "r²SCAN single point with band energies (16 atoms, 462 k-points, bands at 208 k-points, spin-polarised): 45 s on 16 vCPUs (AMD EPYC).", "Together these used 3.5 vCPU-hours and 11 s of an H100."]}}